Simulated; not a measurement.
{"formula": "Ca7NbSi2N9", "space_group": "P2_1/m", "property": "band gap", "method": {"name": "HSE06, without phonons or spin–orbit coupling, but for the values that name the coupling", "program": "dft", "known_error": "In our tests on 150 semiconductors to which it gave 1 to 4 eV, HSE06 missed the measured gap by 0.3 eV on average, and was up to about 1 eV too narrow in ionic ones."}, "values": {"band_gap_eV": 3.16, "gap_type": "direct", "valence_top_at": "Γ", "conduction_bottom_at": "Γ", "least_direct_gap_eV": 3.16, "band_gap_with_spin_orbit_eV": 3.16}, "structure": {"cell": {"a": 6.022, "b": 9.885, "c": 8.964, "beta": 92}, "sites": [["Ca", "2e", 0.0902, 0.25, 0.1987], ["Ca", "4f", 0.0691, 0.5781, 0.1691], ["Ca", "4f", 0.2488, 0.078, 0.5049], ["Ca", "4f", 0.4321, 0.5558, 0.8336], ["Nb", "2e", 0.7204, 0.25, 0.438], ["Si", "2e", 0.324, 0.25, 0.938], ["Si", "2e", 0.5411, 0.25, 0.7223], ["N", "2e", 0.2467, 0.25, 0.7412], ["N", "2e", 0.4431, 0.25, 0.3332], ["N", "2e", 0.62, 0.25, 0.9158], ["N", "4f", 0.1155, 0.5986, 0.6575], ["N", "4f", 0.2327, 0.1007, 0.0181], ["N", "4f", 0.3664, 0.6098, 0.3695]], "relaxed_in": "r²SCAN", "starting_structure": "a calculated one from the Materials Project"}, "ground_state": {"method": "r²SCAN", "program": "dft", "energy_above_hull_meV_per_atom": 0, "band_gap_eV": 2.41, "magnetic_order": "none"}, "notes_on_the_results": {"notes": ["Spin–orbit coupling doesn't change the gap in r²SCAN on this structure, and so is taken not to change HSE06's."]}, "run_times": {"this_property": ["HSE06 single point with band energies (38 atoms, 24 k-points, bands at 2 k-points): 44 s on 32 vCPUs (AMD EPYC).", "r²SCAN+SOC single point with band energies (38 atoms, 24 k-points, with a search for the band edges over many further k-points): 45 s on 16 vCPUs (AMD EPYC).", "Together these used 35 vCPU-minutes.", "Of these, the runs added for a study of the band edges with spin–orbit coupling (methods run: r²SCAN+SOC) used 12 vCPU-minutes.", "A calculation may also rest on runs that weren't added for it."]}}